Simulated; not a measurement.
{"formula": "Pb2AlSnS5", "space_group": "Cmc2_1", "property": "orbital make-up of the electronic states", "method": {"name": "r²SCAN, with Löwdin's projections of the states", "program": "our DFT code", "known_error": "In our tests on 61 crystals, our DFT code and VASP agreed within 0.05 eV on a centre and 1 point on a share nine times in ten, but another choice of orbitals often changes a share by 10 to 60% of itself, and typically moves a centre by 0.1 eV, or by 0.3 for an early metal's d and 0.7 for a metal's p."}, "notes": ["Our DFT code projects the states on free atoms' orbitals, made orthogonal by Löwdin's method, and our own script averages over energy, so counts and shares are approximate.", "A shell's centre is the mean energy of the middle 80% of its filled states, over all its element's atoms, and its marks are the means around their 10% and 90% points. Its count includes its share of the bonds, so a formally empty shell has one too.", "Energies are from the Fermi level, and states are counted down to −17 eV. A shell may have gaps between its marks, so its centre is a mean and needn't be a level. Weight in a distant band can pull a mark far out, and the centre too.", "Densities of states are of both spins, and are converged to about 5%, except beside narrow peaks and in dips. Those at the Fermi level are averaged over about 0.1 eV, so beside a steep edge they take in its tail.", "The rest of the states lies in shells that aren't named, such as most elements' outer s, or in no orbital, as between the atoms.", "These states are calculated without spin–orbit coupling, which would split Pb 6p and Sn 5p."], "values": {"filled_shells": {"Pb 6s": {"electrons_per_atom": 1.9, "centre_eV": -7.94, "lower_mark_eV": -10.0, "upper_mark_eV": -2.5}, "Pb 6p": {"electrons_per_atom": 1.5, "centre_eV": null, "lower_mark_eV": null, "upper_mark_eV": -2.0}, "Al 3p": {"electrons_per_atom": 1.6, "centre_eV": null, "lower_mark_eV": null, "upper_mark_eV": -3.2}, "Sn 5s": {"electrons_per_atom": 1.6, "centre_eV": -6.61, "lower_mark_eV": -12.0, "upper_mark_eV": -0.2}, "Sn 5p": {"electrons_per_atom": 1.8, "centre_eV": null, "lower_mark_eV": null, "upper_mark_eV": -2.9}, "S 3p": {"electrons_per_atom": 4.7, "centre_eV": -3.44, "lower_mark_eV": -6.3, "upper_mark_eV": -1.9}}, "states_at_the_fermi_level_per_eV_per_atom": 0.27, "mean_states_per_eV_per_atom_in_ranges_from_the_fermi_level": {"−1.5 to 0 eV": 0.11, "−0.3 to 0 eV": 0.24, "0 to 0.3 eV": 0.27, "0 to 1.5 eV": 0.12}, "shares_at_the_fermi_level_percent": {"S 3p": 50, "Sn 5s": 31, "Pb 6p": 9, "Sn 5p": 2, "Pb 6s": 2, "Al 3p": 1, "the rest": 5}, "states_at_the_fermi_level_per_eV_per_atom_of_its_element": {"Pb 6s": 0.019, "Pb 6p": 0.11, "Al 3p": 0.031, "Sn 5s": 0.75, "Sn 5p": 0.054, "S 3p": 0.24}}, "structure": {"cell": {"a": 3.818, "b": 17.488, "c": 12.746}, "sites": [["Pb", "4a", 0, 0.1194, 0], ["Pb", "4a", 0, 0.127, 0.3483], ["Al", "4a", 0, 0.4481, 0.2426], ["Sn", "4a", 0, 0.2051, 0.6418], ["S", "4a", 0, 0.0367, 0.6431], ["S", "4a", 0, 0.2891, 0.9965], ["S", "4a", 0, 0.3225, 0.291], ["S", "4a", 0, 0.3531, 0.6597], ["S", "4a", 0, 0.4891, 0.8935]], "relaxed_in": "r²SCAN", "starting_structure": "a calculated one from the Alexandria database"}, "ground_state": {"method": "r²SCAN", "program": "our DFT code", "energy_above_hull_meV_per_atom": 55, "magnetic_order": "none"}, "notes_on_the_results": {"notes": ["Part of Pb 6p lies far down, among the s bands, which pull its lower mark down to −13.4 eV, and can pull its centre too, which comes out at −4.87 eV, so neither is given as a value.", "Part of Al 3p lies far down, among the s bands, which pull its lower mark down to −13.9 eV, and can pull its centre too, which comes out at −7.93 eV, so neither is given as a value.", "Part of Sn 5p lies far down, among the s bands, which pull its lower mark down to −13.8 eV, and can pull its centre too, which comes out at −6.13 eV, so neither is given as a value.", "Within 1.5 eV of the Fermi level the density of states, per eV and atom and averaged over about 0.1 eV, is highest (0.28) at +0.05 eV. It stays above half of that from −0.42 to +0.42 eV. Unaveraged, it is under 0.002, as in a gap or a very light band, from about −1.13 to −0.53 eV."]}, "run_times": {"this_property": ["Our DFT code, r²SCAN single point with density of states (18 atoms, 300 k-points, 1,944-point k-mesh for the density of states): 99 s on 16 vCPUs (AMD EPYC)."]}}